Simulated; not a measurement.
{"formula": "Zr3Ga", "space_group": "Pm-3m", "property": "relaxed structure and formation energy", "method": {"name": "r²SCAN", "program": "our DFT code", "known_error": "On alloys and other crystals with few anions or none in our tests, it missed measured formation enthalpies by 0.05 eV per atom and volumes by 1.5% on average. Its competing phases and elements may have used any of our builds. Put on one zero, their energies agreed within 0.13 meV per atom in nine of ten, but about one magnetic run in fifty ended in another state."}, "notes": ["A learned potential took the relaxation's first steps, and DFT finished it. No distortion of lower symmetry was looked for, except any that an order of spins or orbitals brings, so the crystal may be unstable against one.", "The hull is built from a list of measured and predicted phases of these elements, in the same method. Most of those were relaxed by a learned potential and then loosely by DFT, which in a few left the potential's cell as it was.", "In our tests the cohesive energies of 22 transition metals missed by 0.4 eV per atom on average, and a compound carries its elements' errors in proportion.", "The states at the Fermi level are averaged over about 0.1 eV.", "The formation energy is relative to ω-Zr (lower in r²SCAN than its usual form) and α-Ga.", "The relaxed crystal is itself among the listed phases, one from the Materials Project."], "values": {"formation_energy_eV_per_atom": -0.351, "energy_above_hull_meV_per_atom": 47, "cohesive_energy_eV_per_atom": 5.33, "band_gap_eV": 0.0, "states_at_fermi_level_per_eV_per_atom": 0.64, "unenhanced_sommerfeld_coefficient_mJ_per_K2_per_mol_of_atoms": 1.51, "density_g_per_cm3": 6.96, "volume_Å3_per_atom": 20.48, "magnetic_order": "none", "dimensions_of_bonding": 3, "is_polar": false, "nearest_neighbours_Å": {"Zr–Ga": 3.07, "Zr–Zr": 3.07}, "neighbours": {"Zr": "8 Zr at 3.07 Å and 4 Ga at 3.07 Å [cuboctahedron]", "Ga": "12 Zr at 3.07 Å [cuboctahedron]"}, "lowest_mixture_of_other_formulas": [{"formula": "Zr2Ga", "space_group": "I4/mcm", "share_of_atoms": 0.75, "formation_energy_eV_per_atom": -0.53, "structure_is_from": "the Materials Project"}, {"formula": "Zr", "share_of_atoms": 0.25}], "energy_above_that_mixture_meV_per_atom": 47}, "structure": {"cell": {"a": 4.343}, "sites": [["Zr", "3c", 0, 0.5, 0.5], ["Ga", "1a", 0, 0, 0]], "relaxed_in": "r²SCAN", "before_relaxation": {"source": "a calculated one from the Materials Project", "space_group": "Pm-3m", "cell": {"a": 4.343}, "sites": [["Zr", "3c", 0, 0.5, 0.5], ["Ga", "1a", 0, 0, 0]]}}, "notes_on_the_results": {"notes": ["Only estimates put some other structures of this formula higher, so one may still be lower. They rest partly on a stored DFT result in VASP's r²SCAN+D4, shifted by a fit to the scale of our DFT code's r²SCAN, and partly on a structure that a learned potential relaxed, and DFT didn't. The nearest are in space groups I4/mmm and P6_3/mmc, and are estimated to lie about 35 and 40 meV per atom higher.", "No lower state came from starting with parallel or opposed spins."]}, "run_times": {"relaxation_and_ground_state": ["The learned potential PET-MAD, first guess at the structure, which DFT may not use (4 atoms): 9 s on 4 vCPUs (Intel Xeon).", "Our DFT code, r²SCAN single point, 10 runs: from 3 s (4 atoms, 432 k-points, light settings) to 10 s (8 atoms, 216 k-points, spin-polarised, light settings) on 4 vCPUs, summing to 69 s.", "Our DFT code, r²SCAN relaxation, 2 runs (4 atoms, 4 steps): 10 s (500 k-points) and 20 s (2,916 k-points) on 4 vCPUs (Intel Xeon).", "Our DFT code, r²SCAN single point with band energies (4 atoms, 9×9×9 k-mesh, bands at 118 k-points): 6 s on 4 vCPUs (AMD EPYC).", "Together these used 7.6 vCPU-minutes."]}}